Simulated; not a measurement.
{"formula": "SrHgNiF6", "space_group": "P-31c", "property": "effective masses", "method": {"name": "r²SCAN+U without spin–orbit coupling or phonons, as the bare bands' conductivity masses, averaged over each edge's carriers at 300 K", "program": "The DFT code and BoltzTraP2 26.3.1"}, "notes": ["A carrier's mass is the harmonic mean over directions.", "The distance to the next band is the least at one k-point, among the states within 0.1 eV of the edge.", "A density-of-states mass is that of one band with both spins which would hold as many carriers.", "The moments are held in their order, which a real crystal may have lost at 300 K. Another order, even of nearly the same energy, can halve or double a heavy mass.", "Values are capped at 50 mₑ. A heavier mass is only rough, and the interpolation's noise can make it far too light.", "These masses can depend strongly on the U, and with the same U two codes differed by a quarter in one of our tests. Real carriers in such a crystal may hop as small polarons, which are left out.", "The remaining notes are on the crystal's structure and ground state.", "In our tests on five chlorides and bromides, the gap in r²SCAN with a U was up to 1.5 eV too narrow. We have tested no fluoride, whose gap may be several eV too narrow.", "r²SCAN+U can choose the wrong magnetic order, or give one to a crystal that really has none."], "caution": "Some of these results are doubtful; see the notes after them.", "values": {"electron_mass_mₑ": 0.72, "electron_masses_by_direction_mₑ": {"in the ab plane": 0.68, "along c": 0.82}, "electron_density_of_states_mass_mₑ": 0.51, "effective_density_of_conduction_states_at_300_K_per_cm3": 9.3e+18, "conduction_bottom_at": "Γ", "distance_to_the_next_conduction_band_of_its_spin_eV": 0.63, "distance_to_the_conduction_bottom_of_the_other_spin_eV": 0.04, "hole_mass_mₑ": 43, "hole_masses_by_direction_mₑ": {"in the ab plane": 36, "along c": "over 50"}, "hole_density_of_states_mass_mₑ": 26, "effective_density_of_valence_states_at_300_K_per_cm3": 3.4e+21, "valence_top_at": "M", "distance_to_the_next_valence_band_of_its_spin_eV": 0.0, "distance_to_the_valence_top_of_the_other_spin_eV": 0.1}, "structure": {"cell": {"a": 5.66, "c": 10.087}, "sites": [["Sr", "2b", 0, 0, 0], ["Hg", "2c", "1/3", "2/3", 0.25], ["Ni", "2d", "2/3", "1/3", 0.25], ["F", "12i", 0.0395, 0.3715, 0.6384]], "relaxed_in": "r²SCAN+U (U = 2.4 eV on Ni)", "starting_structure": "a calculated one from the Alexandria database"}, "ground_state": {"method": "r²SCAN+U", "program": "dft", "energy_above_hull_meV_per_atom": 53, "magnetic_order": "ferromagnetic", "kind_of_order_is_decided_in_this_method": false}, "notes_on_the_results": {"notes": ["Holes, whose edge lies at M: 36.0 mₑ in the ab plane and 71 along c, with a harmonic mean of 43.0. Their density-of-states mass, that of one band with both spins which would hold as many carriers as all their valleys do, is 26.5 mₑ. At the edge's own wavevector, the next band of its spin lies 0.02 eV lower. Among the states within 0.1 eV of the edge, that vertical distance falls to zero. The other spin's edge lies about 0.10 eV lower.", "The remaining notes are on the crystal's structure and ground state.", "The magnetic order is undecided, since the lowest states are too close to rank with confidence."], "on_the_method": {"known_error": "We have no test on magnets or on bands as narrow as its holes', whose masses depend strongly on the functional and the U, and whose real carriers often hop as small polarons."}}, "run_times": {"this_property": ["r²SCAN+U single point with band energies, 6 runs (18 atoms, 196 k-points, spin-polarised): from 13 s (bands at 1 k-point) to 73 s (bands at 320 k-points) on 16 vCPUs (Intel Xeon), summing to 4.2 min.", "BoltzTraP2, band interpolation and Boltzmann transport (18 atoms, 14 bands, 158 irreducible k-points): 5 s on 4 vCPUs (AMD EPYC).", "Together these used 67 vCPU-minutes."]}}